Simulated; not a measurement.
{"title": "First ligand exchange, on dried amorphous SiO₂, with strained, exposed Si and 1.4 free OH per nm²: Si₂Cl₆ binds at O–H and loses Cl as HCl", "sort": "first ligand exchange", "process": "Steps of this sort occur in a precursor's half-cycle of atomic layer deposition. These molecules and this surface are one of many combinations that were calculated for comparison, and need not be a working process.", "equation": "O–H* + Si₂Cl₆ → O–Si(SiCl₃)Cl₂* + HCl", "notation": "A star marks what is bound to the surface. SiCl₃ is trichlorosilyl.", "surface": "dried amorphous SiO₂, with strained, exposed Si and 1.4 free OH per nm²", "molecules": ["Si₂Cl₆, hexachlorodisilane (HCDS)", "HCl, hydrogen chloride"], "series": [{"series": "on several surfaces: Si₂Cl₆ binds at X–H and loses Cl as HCl", "what_changes": "the surface", "here": "dried amorphous SiO₂, with strained, exposed Si and 1.4 free OH per nm²"}], "method": {"slab": "The slab was cut from a glass that the learned potential PET-MAD-S 1.6 quenched from the melt, and that r²SCAN+rVV10 relaxed to zero stress. Its lower part is held, and the cut bonds there are capped with H or OH. That potential chose which silanols to condense, and annealed the top, and r²SCAN+rVV10 then chose among several forms. This is one patch of 1.5 nm² of one glass, whose sites differ from each other and from other patches'. It has strained small rings, and hollows about 5 Å deep. Its two silanols are a vicinal pair, with no hydrogen bond. One top Si is strongly flattened, and may be unusually reactive. For this record DFT relaxed all but the 34 held atoms of the slab's 95 (Si₂₉H₈O₅₈), in a periodic cell of 12.05 by 12.04 Å at 91° (1.45 nm²) that is 27.5 Å high. Any DFT that went into making the slab beforehand, as for its lattice constants, was done in our DFT code, another plane-wave PAW code.", "dft": "Plane-wave PAW DFT in VASP 6.6.1, with a cutoff of 500 eV, the Γ point alone, Gaussian smearing of 0.01 eV and a dipole correction. Each gas is one molecule in a box, at the same cutoff. The PAW datasets are VASP's Cl_h, H_GW, O_GW_new and Si, whose projectors are applied in real space on slabs. Structures were converged on r²SCAN+rVV10's own forces, to 0.03 eV/Å unless a doubt says otherwise, by our optimiser, in which a learned potential only chooses the next point. Each energy is then a single point from a fresh start, with its total moment held at a whole number. Where a closed shell on a slab had orbitals that polarise easily, or a narrow gap, a start with opposed moments was tried too, and a triplet if that won, if the gap was narrow or, in r²SCAN+rVV10, if one atom had filled and empty levels close together. A molecule with a small gap was tried at other total moments. Other methods began from r²SCAN+rVV10's moments, and on a slab kept an open shell's total. The lowest state is given, and that search can miss a lower one. The values in HSE06-D3(BJ), rev-vdW-DF2 and RPBE are such single points on r²SCAN+rVV10's structures, and not those methods' own minima or saddles. RPBE has no dispersion term, so can put a state that dispersion binds, as it does a large adsorbed molecule, far too high. Short launches in RPBE start each run, seed its spins, and print the charges of r²SCAN+rVV10's orbitals, which they then hold still. Their energies and forces, of which VASP can warn, aren't used.", "search": "Paths were searched with the potential PET-MAD (PET-MAD-S 1.6, learned from r²SCAN without spin), with D3(BJ) added. From 4 choices of reacting atoms it relaxed 224 poses with the bonds half made, tried to climb from 34 of them to saddles, and drove the bonds from 20 other starts, and found 38 paths, repeats included. A second learned potential made 184 further searches for saddles and relaxed 200 poses of the adsorbed gas. The path that is given began as the second potential's proposal. 5 of the lowest paths were then tried in DFT. The record gives one that runs downhill from the gas if there is one, and otherwise the lowest, preferring those without side reactions. Each saddle has a negative curvature in DFT, and was followed down on both sides. A lower path, or another reaction altogether, may exist. Any barrier between the gas and the path's start wasn't searched for in DFT.", "clusters": "A value “on a cluster” is the slab's in HSE06-D3(BJ), plus the named method's less HSE06-D3(BJ)'s on H4Cl6OSi3, which is cut from each structure around the reacting atoms, with H on its 3 cut bonds. A gas is its own cluster. Those runs are PySCF's, all-electron and scalar-relativistic (X2C), with density fitting and no counterpoise correction. The functionals are in x2c-TZVPPall with added diffuse functions, and the VV10 and rVV10 terms are evaluated on densities that were converged without them. CCSD(T) is on restricted Hartree–Fock orbitals in x2c-TZVPPall, with a frozen core, and without the empty natural orbitals that MP2 and HSE06 hardly fill. MP2 adds those orbitals and the step to x2c-QZVPPall with diffuse functions, without extrapolating. Whatever the cluster leaves out, such as most of a molecule's binding by dispersion, stays the hybrid's. As a test of the cut, the change from r²SCAN+rVV10 to HSE06-D3(BJ) in the barrier differs by 0.05 eV between cluster and slab, or 6% of that value. In six other cases, ωB97M-V's values on a cluster lay a mean 0.07 eV (6%) from its values on the whole slab in our DFT code, mostly binding more, and 0.19 eV (25%) for one adsorption.", "zero_point_terms": "They are harmonic, from the vibrations of 11 atoms at and around the reacting bonds, with all the others held. Each is for r²SCAN+rVV10's own states, and needn't suit a method whose value is between others. DFT's are from central differences of 0.03 Å, which soften the turning of an X–H, so that a free H₂'s or HF's reads up to about 200i cm⁻¹. "}, "known_errors": ["This sort of step missed our check against measurements. Against 4 measured apparent activation energies, of silanes with silica's OH and of water with Al–CH₃, with zero-point terms added, r²SCAN+rVV10 was off by 0.27 eV on average (31% of their mean size), and too low in 2. On the same structures the error was 0.26 eV (30%) in HSE06-D3(BJ), 0.28 eV (33%) in rev-vdW-DF2, 0.48 eV (56%) in RPBE. Of 5 differences over 0.3 eV between those cases, r²SCAN+rVV10 had the right sign in 3, and was off by 0.45 eV (55%) on average. One reference was measured in supercritical CO₂, and one is our slope through two measured rates. No barrier of a metal precursor, or on a nitride, was checked. As a rough test of energies, one molecule's ligand exchanges in r²SCAN+rVV10 released this share of a whole cycle's measured heat, which includes the film's condensation: 72% for Al₂O₃. These checks, and any counts of repeated searches, are from calculations in our DFT code, another code. On our DFT code's structures for 81 cases, VASP's barriers and energies differed from that code's by a mean 0.016 eV in r²SCAN+rVV10 (1.4% of their mean size), by 0.009 eV or less in HSE06-D3(BJ) and RPBE (under 1%), and by 0.031 eV in rev-vdW-DF2 (3%). In the 38 quickest of 64 cases that were repeated whole, r²SCAN+rVV10's values differed by a median 0.013 eV (1%). But three of those searches ended with another path or site, and had values up to fourfold, or 1.5 eV, apart.", "In 97 random steps of this kind, searched with one potential, a second search with twice the tries found a path more than 0.1 eV lower, or one with no barrier, in 16, where barriers averaged 0.9 eV. Three slower ones hadn't ended, and neither search can find a mechanism that wasn't among its routes.", "In our DFT code, a finer k-mesh moved barriers and reaction energies by under 0.01 eV on average (under 1%), and by 0.17 eV at most.", "Reactions weren't tested so. Those tests were in our DFT code.", "Energies are electronic ones, extrapolated to no smearing, with no zero-point, thermal or entropy terms and no spin–orbit coupling. They hold for this slab and coverage, and the slab's size wasn't varied for this case."], "doubts": ["Some of these results are doubtful; see the notes after them."], "reacting_bonds": {"site_and_mechanism": "at an OH bonded to one Si, with that group's own hydrogen", "bonds_to_form": ["H92–Cl102", "Si96–O91"], "bonds_to_break": ["O91–H92", "Si96–Cl102"]}, "outcome": "Two saddles were found on the path.", "values": [{"quantity": "barrier", "definition": "The energy of saddle 2 less that of the adsorbed complex. It's the path's largest rise from a minimum to a later saddle. The path itself starts 0.20 eV above the latter, and no barrier between those two was calculated.", "eV": {"r²SCAN+rVV10": 0.88, "CCSD(T) on a cluster": 1.06, "HSE06-D3(BJ)": 0.98, "rev-vdW-DF2": 0.89, "RPBE": 0.96, "ωB97M-V on a cluster": 0.97}, "agreement": "The slab's 3 methods with dispersion span 0.10 eV, or 11% of r²SCAN+rVV10's value.", "zero_point_term_to_add_eV": {"r²SCAN+rVV10": -0.03}}, {"quantity": "saddle's energy from the gas", "definition": "The energy of saddle 2 less that of the reactants apart. It's negative where the saddle lies below the gas's level.", "eV": {"r²SCAN+rVV10": 0.11, "CCSD(T) on a cluster": 0.13, "HSE06-D3(BJ)": 0.02, "rev-vdW-DF2": 0.15, "RPBE": 1.57, "ωB97M-V on a cluster": 0.03}, "agreement": "The slab's 3 methods with dispersion agree on the sign, and span 0.13 eV, or 118% of r²SCAN+rVV10's value. RPBE, without dispersion, has the same sign as r²SCAN+rVV10.", "zero_point_term_to_add_eV": {"r²SCAN+rVV10": -0.01}}, {"quantity": "reverse barrier", "definition": "The energy of saddle 2 less that of the path's end. It's the largest such rise on the way back from the path's end.", "eV": {"r²SCAN+rVV10": 0.66, "CCSD(T) on a cluster": 0.84, "HSE06-D3(BJ)": 0.66, "rev-vdW-DF2": 0.58, "RPBE": 0.62, "ωB97M-V on a cluster": 0.75}, "agreement": "The slab's 3 methods with dispersion span 0.08 eV, or 12% of r²SCAN+rVV10's value.", "zero_point_term_to_add_eV": {"r²SCAN+rVV10": 0.03}}, {"quantity": "largest rise", "definition": "Each method's own largest rise from one state to a later one, between the reactants and the products, among the states that it calculated. In r²SCAN+rVV10 it's from the adsorbed complex to saddle 2.", "eV": {"r²SCAN+rVV10": 0.88, "CCSD(T) on a cluster": 1.06, "HSE06-D3(BJ)": 0.98, "rev-vdW-DF2": 0.89, "RPBE": 1.58, "ωB97M-V on a cluster": 0.97}, "agreement": "The slab's 3 methods with dispersion span 0.10 eV, or 11% of r²SCAN+rVV10's value.", "zero_point_term_to_add_eV": {"r²SCAN+rVV10": -0.03}}, {"quantity": "adsorption energy", "definition": "The energy of the adsorbed complex less that of the reactants apart. It's negative where the gas binds, before it reacts. Places near the reacting sites were searched, and DFT also began from the lowest pose of a separate search over the whole face.", "eV": {"r²SCAN+rVV10": -0.77, "CCSD(T) on a cluster": -0.93, "HSE06-D3(BJ)": -0.96, "rev-vdW-DF2": -0.73, "RPBE": 0.6, "ωB97M-V on a cluster": -0.94}, "agreement": "The slab's 3 methods with dispersion agree on the sign, and span 0.23 eV, or 30% of r²SCAN+rVV10's value. RPBE, without dispersion, has the opposite sign to r²SCAN+rVV10.", "zero_point_term_to_add_eV": {"r²SCAN+rVV10": 0.02}}, {"quantity": "reaction energy", "definition": "The energy of the products apart less that of the reactants apart. It's negative where the step releases energy. The surface after was relaxed from this path's end, and may not be in its lowest form.", "eV": {"r²SCAN+rVV10": -0.76, "CCSD(T) on a cluster": -1.01, "HSE06-D3(BJ)": -0.92, "rev-vdW-DF2": -0.7, "RPBE": 0.22, "ωB97M-V on a cluster": -0.97}, "agreement": "The slab's 3 methods with dispersion agree on the sign, and span 0.22 eV, or 29% of r²SCAN+rVV10's value. RPBE, without dispersion, has the opposite sign to r²SCAN+rVV10.", "zero_point_term_to_add_eV": {"r²SCAN+rVV10": -0.09}}, {"quantity": "reaction energy before anything leaves", "definition": "The energy of the path's end less that of the reactants apart.", "eV": {"r²SCAN+rVV10": -0.55, "CCSD(T) on a cluster": -0.7, "HSE06-D3(BJ)": -0.64, "rev-vdW-DF2": -0.42, "RPBE": 0.95, "ωB97M-V on a cluster": -0.72}, "agreement": "The slab's 3 methods with dispersion agree on the sign, and span 0.22 eV, or 40% of r²SCAN+rVV10's value. RPBE, without dispersion, has the opposite sign to r²SCAN+rVV10.", "zero_point_term_to_add_eV": {"r²SCAN+rVV10": -0.04}}, {"quantity": "desorption energy of what leaves", "definition": "The energy of the products apart less that of the path's end. It includes the surface's relaxation afterwards, and no barrier to it was searched for.", "eV": {"r²SCAN+rVV10": -0.22, "CCSD(T) on a cluster": -0.31, "HSE06-D3(BJ)": -0.28, "rev-vdW-DF2": -0.27, "RPBE": -0.74, "ωB97M-V on a cluster": -0.25}, "agreement": "The slab's 3 methods with dispersion agree on the sign, and span 0.06 eV, or 27% of r²SCAN+rVV10's value. RPBE, without dispersion, has the same sign as r²SCAN+rVV10.", "zero_point_term_to_add_eV": {"r²SCAN+rVV10": -0.05}}], "rate_constants": {"about": "log₁₀ of rates in s⁻¹ over one saddle at one site, by harmonic transition-state theory. Each takes its method's energies, and r²SCAN+rVV10's quantum vibrations of the atoms that the zero-point terms cover, with those under 50 cm⁻¹ raised to that. The spread is that of the methods with dispersion. It isn't the whole error, since tunnelling, other paths, anharmonic motion and the other atoms' entropy are left out. None is given where a barrier is too low for the theory, or from a molecule that the method binds by under 3kT. They haven't been checked against measurements, and aren't rates of growth or etching.", "tables": [{"of": "From the gas over saddle 2. It's for a free site and an ideal gas at 1 Torr, and holds while adsorbed molecules mostly desorb again. None is given where they would mostly fill the site.", "rates": [{"celsius": 100, "log10_per_second": {"r²SCAN+rVV10": -2.9, "CCSD(T) on a cluster": -3.2, "HSE06-D3(BJ)": -1.7, "rev-vdW-DF2": -3.5, "RPBE": -22.6, "ωB97M-V on a cluster": -1.8}, "spread_in_decades": 1.8}, {"celsius": 200, "log10_per_second": {"r²SCAN+rVV10": -2.5, "CCSD(T) on a cluster": -2.8, "HSE06-D3(BJ)": -1.6, "rev-vdW-DF2": -3.0, "RPBE": -18.1, "ωB97M-V on a cluster": -1.7}, "spread_in_decades": 1.4}, {"celsius": 300, "log10_per_second": {"r²SCAN+rVV10": -2.3, "CCSD(T) on a cluster": -2.5, "HSE06-D3(BJ)": -1.5, "rev-vdW-DF2": -2.7, "RPBE": -15.1, "ωB97M-V on a cluster": -1.6}, "spread_in_decades": 1.2}, {"celsius": 400, "log10_per_second": {"r²SCAN+rVV10": -2.1, "CCSD(T) on a cluster": -2.2, "HSE06-D3(BJ)": -1.4, "rev-vdW-DF2": -2.4, "RPBE": -13.0, "ωB97M-V on a cluster": -1.5}, "spread_in_decades": 1.0}]}, {"of": "From the adsorbed complex over saddle 2. The molecule can desorb instead, so this doesn't rank gases by how readily they react.", "rates": [{"celsius": 100, "log10_per_second": {"r²SCAN+rVV10": -0.1, "CCSD(T) on a cluster": -2.5, "HSE06-D3(BJ)": -1.4, "rev-vdW-DF2": -0.1, "RPBE": null, "ωB97M-V on a cluster": -1.3}, "spread_in_decades": 2.4}, {"celsius": 200, "log10_per_second": {"r²SCAN+rVV10": 2.3, "CCSD(T) on a cluster": 0.4, "HSE06-D3(BJ)": 1.3, "rev-vdW-DF2": 2.2, "RPBE": null, "ωB97M-V on a cluster": 1.3}, "spread_in_decades": 1.9}, {"celsius": 300, "log10_per_second": {"r²SCAN+rVV10": 3.8, "CCSD(T) on a cluster": 2.3, "HSE06-D3(BJ)": 3.0, "rev-vdW-DF2": 3.8, "RPBE": null, "ωB97M-V on a cluster": 3.0}, "spread_in_decades": 1.5}, {"celsius": 400, "log10_per_second": {"r²SCAN+rVV10": 4.9, "CCSD(T) on a cluster": 3.6, "HSE06-D3(BJ)": 4.2, "rev-vdW-DF2": 4.9, "RPBE": null, "ωB97M-V on a cluster": 4.2}, "spread_in_decades": 1.3}]}]}, "notes": ["A separate search over sites and conformers found no product of this equation alone that lies more than 0.05 eV below this path's.", "HSE06-D3(BJ)'s exact exchange is on VASP's coarser grid (PRECFOCK = Fast). "], "states": {"about": "All of these are r²SCAN+rVV10's, unless a key names another method. An atom's number is its place in the cell, and a bonded neighbour is any atom within about 1.3 times the sum of the covalent radii, which at a saddle can be a mere contact. Energies count from the surface before the step, with any arriving gas far away. An imaginary wavenumber is from DFT's curvature along a direction that the optimiser's model gave, so its size is roughly a lower limit. Stiff vibrations are the harmonic ones above 1300 cm⁻¹, of the atoms around the reacting bonds alone. A slab's gap and edges are those of the whole thin slab at its k-points, surface states and underside included, so they aren't the material's own. Where a molecule has no bound empty level, its LUMO is a state of its box. The dipole is the whole cell's, and is positive where its positive end is on top. Bader's charges are from VASP's smooth valence density, in basins that critic2 found, and in tests lay up to 0.23 e from those of our DFT code (about 6% of Si's, and 10% of H's). Bader's charges are left out where their basins were doubtful, and on a slab with covalent bonds between like atoms, where their signs can mislead. Hirshfeld's are on another scale, and are usually several times smaller. ", "in_order": [{"state": "the surface before the step", "is": "a minimum", "lengths_Å": {"O91–H92": 0.96}, "stiff_vibrations_per_cm": [3860], "bonded_neighbours_Å": {"O91": "H92 0.96, Si72 1.62", "H92": "O91 0.96"}, "bader_charges_e": {"O91": -1.46, "H92": 0.67}, "hirshfeld_charges_e": {"O91": -0.3, "H92": 0.18}, "gap_eV": {"r²SCAN+rVV10": 5.79, "HSE06-D3(BJ)": 6.89}, "band_edges_from_the_vacuum_eV": {"r²SCAN+rVV10": {"highest_filled": -8.0, "lowest_empty": -2.22}, "HSE06-D3(BJ)": {"highest_filled": -8.95, "lowest_empty": -2.05}}, "dipole_e_Å": -0.42}, {"state": "the arriving gas", "is": "a molecule of Si₂Cl₆", "lengths_Å": {"Si96–Cl102": 2.03}, "bonded_neighbours_Å": {"Si96": "Cl103 2.03, Cl101 2.03, Cl102 2.03, Si98 2.33", "Cl102": "Si96 2.03"}, "hirshfeld_charges_e": {"Si96": 0.26, "Cl102": -0.09}, "homo_lumo_gap_eV": {"r²SCAN+rVV10": 6.09, "HSE06-D3(BJ)": 6.83}}, {"state": "the adsorbed complex", "is": "a minimum off the path, the lowest that was found with the gas whole, which may lie at another site", "energy_eV": -0.77, "lengths_Å": {"Si96–Cl102": 2.05, "Cl102–H95": 2.63, "Cl97–Si74": 3.57}, "stiff_vibrations_per_cm": [3853], "bonded_neighbours_Å": {"Si74": "O63 1.63, O93 1.64, O78 1.65, O77 1.69", "H95": "O94 0.96", "Si96": "Cl103 2.03, Cl101 2.03, Cl102 2.05, Si98 2.35", "Cl97": "Si98 2.03", "Cl102": "Si96 2.05"}, "bader_charges_e": {"Si74": 3.22, "H95": 0.66, "Si96": 2.13, "Cl97": -0.72, "Cl102": -0.73, "sum over the atoms from the gas": 0.03}, "hirshfeld_charges_e": {"Si74": 0.59, "H95": 0.14, "Si96": 0.27, "Cl97": -0.02, "Cl102": -0.03}, "gap_eV": {"r²SCAN+rVV10": 5.67, "HSE06-D3(BJ)": 6.41}, "dipole_e_Å": -0.41}, {"state": "the path's start", "is": "a minimum", "energy_eV": -0.57, "lengths_Å": {"H92–Cl102": 2.63, "Si96–O91": 3.09, "O91–H92": 0.96, "Si96–Cl102": 2.04}}, {"state": "saddle 1", "is": "a saddle", "energy_eV": 0.1, "lengths_Å": {"H92–Cl102": 2.16, "Si96–O91": 1.89, "O91–H92": 0.99, "Si96–Cl102": 2.23}, "angles_deg": {"O91–H92–Cl102": 109, "Si96–Cl102–H92": 65, "H92–O91–Si96": 106, "Cl102–Si96–O91": 80}, "stiff_vibrations_per_cm": [3391], "bonded_neighbours_Å": {"O91": "H92 0.99, Si72 1.71, Si96 1.89", "H92": "O91 0.99", "Si96": "O91 1.89, Cl103 2.07, Cl101 2.12, Cl102 2.23, Si98 2.34", "Cl102": "Si96 2.23"}, "bader_charges_e": {"O91": -1.54, "H92": 0.7, "Si96": 2.36, "Cl102": -0.72}, "hirshfeld_charges_e": {"O91": -0.19, "H92": 0.14, "Si96": 0.29, "Cl102": -0.13}, "gap_eV": {"r²SCAN+rVV10": 4.97, "HSE06-D3(BJ)": 5.81}, "dipole_e_Å": -0.8}, {"state": "intermediate 1", "is": "a minimum", "energy_eV": 0.09, "lengths_Å": {"H92–Cl102": 2.14, "Si96–O91": 1.84, "O91–H92": 0.99, "Si96–Cl102": 2.27}}, {"state": "saddle 2", "is": "a saddle", "energy_eV": 0.11, "lengths_Å": {"H92–Cl102": 1.84, "Si96–O91": 1.78, "O91–H92": 1.04, "Si96–Cl102": 2.51}, "angles_deg": {"O91–H92–Cl102": 131, "Si96–Cl102–H92": 58, "H92–O91–Si96": 98, "Cl102–Si96–O91": 74}, "stiff_vibrations_per_cm": [2529], "bonded_neighbours_Å": {"O91": "H92 1.04, Si72 1.71, Si96 1.78", "H92": "O91 1.04", "Si96": "O91 1.78, Cl103 2.03, Cl101 2.09, Cl102 2.51, Si98 2.35", "Cl102": "Si96 2.51"}, "bader_charges_e": {"O91": -1.55, "H92": 0.66, "Si96": 2.22, "Cl102": -0.68}, "hirshfeld_charges_e": {"O91": -0.18, "H92": 0.12, "Si96": 0.3, "Cl102": -0.17}, "gap_eV": {"r²SCAN+rVV10": 5.09, "HSE06-D3(BJ)": 5.84}, "dipole_e_Å": -0.62}, {"state": "the path's end", "is": "a minimum", "energy_eV": -0.55, "lengths_Å": {"H92–Cl102": 1.29, "Si96–O91": 1.64, "O91–H92": 2.01, "Si96–Cl102": 3.28}, "stiff_vibrations_per_cm": [2832], "bonded_neighbours_Å": {"O91": "Si96 1.64, Si72 1.64", "H92": "Cl102 1.29", "Si96": "O91 1.64, Cl103 2.03, Cl101 2.04, Si98 2.37", "Cl102": "H92 1.29"}, "bader_charges_e": {"O91": -1.61, "H92": 0.36, "Si96": 2.4, "Cl102": -0.35}, "hirshfeld_charges_e": {"O91": -0.29, "H92": 0.09, "Si96": 0.32, "Cl102": -0.02}, "gap_eV": {"r²SCAN+rVV10": 5.73, "HSE06-D3(BJ)": 6.5}, "dipole_e_Å": -0.47}, {"state": "the surface after the step", "is": "a minimum", "lengths_Å": {"Si96–O91": 1.61}, "bonded_neighbours_Å": {"O91": "Si96 1.61, Si72 1.63", "Si96": "O91 1.61, Cl103 2.03, Cl101 2.03, Si98 2.34"}, "bader_charges_e": {"O91": -1.61, "Si96": 2.44}, "hirshfeld_charges_e": {"O91": -0.3, "Si96": 0.33}, "gap_eV": {"r²SCAN+rVV10": 5.75, "HSE06-D3(BJ)": 6.5}, "band_edges_from_the_vacuum_eV": {"r²SCAN+rVV10": {"highest_filled": -7.85, "lowest_empty": -2.1}, "HSE06-D3(BJ)": {"highest_filled": -8.4, "lowest_empty": -1.9}}, "dipole_e_Å": -0.36}, {"state": "the leaving gas", "is": "a molecule of HCl", "lengths_Å": {"H92–Cl102": 1.28}, "stiff_vibrations_per_cm": [2973], "bonded_neighbours_Å": {"H92": "Cl102 1.28", "Cl102": "H92 1.28"}, "bader_charges_e": {"H92": 0.29, "Cl102": -0.29}, "hirshfeld_charges_e": {"H92": 0.11, "Cl102": -0.11}, "homo_lumo_gap_eV": {"r²SCAN+rVV10": 7.8, "HSE06-D3(BJ)": 8.31}}]}, "structures": {"about": "Positions in Å of the reacting groups and the atoms that hold them, with the vacuum along +z. The slab is periodic in its plane, so two bonded atoms may be printed a cell apart. The minima and saddles are r²SCAN+rVV10's.", "the path's start": "Si72 8.28 5.68 14.74; O91 7.25 6.62 15.57; H92 7.23 7.56 15.36; Si96 5.59 7.27 18.10; Cl97 5.53 3.71 17.65; Si98 4.56 5.41 17.07; Cl99 2.65 5.31 17.85; Cl100 4.35 5.46 15.06; Cl101 7.47 6.87 18.74; Cl102 5.56 8.91 16.88; Cl103 4.47 7.73 19.73", "saddle 1": "Si72 8.34 5.64 14.74; O91 7.26 6.75 15.48; H92 6.70 7.27 14.86; Si96 6.34 6.76 17.13; Cl97 5.25 3.32 17.86; Si98 4.74 5.07 16.94; Cl99 2.95 5.70 17.72; Cl100 4.44 4.66 14.95; Cl101 8.06 5.77 17.90; Cl102 5.04 8.12 15.94; Cl103 6.15 8.00 18.78", "saddle 2": "Si72 8.36 5.63 14.73; O91 7.31 6.69 15.58; H92 6.57 7.20 15.06; Si96 6.47 6.58 17.14; Cl97 5.03 3.44 18.27; Si98 4.67 5.07 17.10; Cl99 2.94 5.93 17.78; Cl100 4.37 4.38 15.19; Cl101 8.00 5.50 18.07; Cl102 4.91 7.78 15.59; Cl103 6.48 8.25 18.30", "the path's end": "Si72 8.35 5.63 14.80; O91 7.47 6.57 15.83; H92 5.96 7.73 15.17; Si96 6.92 6.16 17.32; Cl97 5.32 3.03 17.97; Si98 4.97 4.84 17.08; Cl99 3.32 5.66 17.97; Cl100 4.52 4.48 15.12; Cl101 8.34 5.08 18.30; Cl102 4.76 7.92 15.59; Cl103 6.62 7.83 18.42"}, "notes_on_the_results": {"doubts": ["The products apart lie below the path's end, so the surface or the molecule has rearranged, and the desorption energy is no plain binding energy."]}, "run_times": ["search for the step's paths with the learned potential PET-MAD and D3(BJ) (103 atoms): 3,960 s on 16 vCPUs (AMD EPYC).", "first guesses at the step's saddles with the learned potential PET-MAD and D3(BJ) (103 atoms): 331 s on 16 vCPUs (AMD EPYC).", "searches for saddles and their ends with a learned potential, and not DFT, 3 runs (103 atoms): 12 to 105 s each on one shared H100.", "relaxations with a learned potential, and not DFT, 2 runs (101 to 103 atoms): 25 to 32 s each on one shared H100.", "checks of the proposed structures with the learned potential PET-MAD and D3(BJ), 2 runs (103 atoms): 29 to 581 s each on 8 vCPUs (AMD EPYC).", "search for the lowest product with the learned potential PET-MAD and D3(BJ) (103 atoms): 268 s on 16 vCPUs (Intel Xeon).", "single points of a molecule or a capped cluster in HSE06-D3(BJ), ωB97M-V, r²SCAN+rVV10, in a triple-zeta basis, in PySCF, 4 runs (2 to 12 atoms): 10 to 154 s each on 8 vCPUs (AMD EPYC, Intel Xeon).", "CCSD(T) of a molecule or a capped cluster in a triple-zeta basis, with MP2 in a quadruple-zeta one, in PySCF, 2 runs (2 to 6 atoms): 7 to 12 s each on 8 vCPUs (Intel Xeon).", "CCSD(T) of a molecule or a capped cluster in a triple-zeta basis, with MP2 in a quadruple-zeta one, in PySCF, 6 runs (8 to 14 atoms): 249 to 1,453 s each on 16 vCPUs (AMD EPYC, Intel Xeon).", "single points of a molecule or a capped cluster in HSE06-D3(BJ), ωB97M-V, r²SCAN+rVV10, in a triple-zeta basis, in PySCF, 4 runs (14 atoms): 100 to 128 s each on 16 vCPUs (AMD EPYC, Intel Xeon)."]}